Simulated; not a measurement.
{"formula": "Mg3Au12Ga", "space_group": "P4/mmm", "property": "plasma frequency and Fermi velocity", "method": {"name": "r²SCAN", "program": "The DFT code and BoltzTraP2 26.3.1", "known_error": "In our tests on 28 metals, its plasma frequencies missed the measured ones by 13% in the median and were mostly too high, most of all in the magnets Fe and FeSn, at 1.7 and 2.6 times the measured."}, "notes": ["BoltzTraP2 interpolated the bands from 8809 irreducible k-points. The sums over the Fermi surface are at 300 K, without spin–orbit coupling. The plasma frequency is Drude's, unscreened. All electrons are taken to have one mean free path λ, which isn't calculated. Correlations that make electrons heavier are left out."], "values": {"plasma_frequency_eV": 6.85, "rms_fermi_velocity_1e5_m_per_s": 9.98, "resistivity_times_mean_free_path_1e-16_ohm_m2": 10.9, "lowest_plasma_frequency_eV": 6.4, "highest_plasma_frequency_eV": 7.06, "resistivity_times_mean_free_path_along_best_axis_1e-16_ohm_m2": 10.3, "resistivity_times_mean_free_path_along_worst_axis_1e-16_ohm_m2": 12.2}, "structure": {"cell": {"a": 4.112, "c": 16.351}, "sites": [["Mg", "1a", 0, 0, 0], ["Mg", "2g", 0, 0, 0.2504], ["Au", "1c", 0.5, 0.5, 0], ["Au", "1d", 0.5, 0.5, 0.5], ["Au", "2h", 0.5, 0.5, 0.2503], ["Au", "4i", 0, 0.5, 0.1251], ["Au", "4i", 0, 0.5, 0.375], ["Ga", "1b", 0, 0, 0.5]], "relaxed_in": "r²SCAN", "starting_structure": "a calculated one from the Alexandria database"}, "ground_state": {"method": "r²SCAN", "program": "dft", "energy_above_hull_meV_per_atom": 43, "magnetic_order": "none"}, "notes_on_the_results": {"notes": ["The plasma frequency is 7.06 eV in the ab plane and 6.40 along c, with a root mean square of 6.85. On their own k-mesh, these sums have 0.31 states per eV and atom at the Fermi level.", "The resistivity times λ is 10.3 × 10⁻¹⁶ Ω m² in the ab plane and 12.2 along c, with a harmonic mean of 10.9."]}, "run_times": {"this_property": ["r²SCAN single point with band energies, 30 runs (16 atoms, 196 k-points): from 16 s (bands at 40 k-points) to 97 s (bands at 678 k-points) on 16 vCPUs, summing to 25 min.", "BoltzTraP2, band interpolation and Boltzmann transport, 5 runs (16 atoms, 9 bands): from 8 s (40 irreducible k-points) to 19 s (1,224 irreducible k-points) on 4 vCPUs (AMD EPYC), summing to 63 s.", "BoltzTraP2, band interpolation and Boltzmann transport, 2 runs (16 atoms, 9 bands): 57 s (3,174 irreducible k-points) and 6.2 min (8,809 irreducible k-points) on 32 vCPUs.", "Together these used 11 vCPU-hours."]}}